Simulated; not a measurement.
{"formula": "Li2AgPaCl8", "space_group": "P-1", "property": "electric field gradients and quadrupole couplings", "method": {"name": "r²SCAN+rVV10", "program": "dft", "known_error": "In our tests on 74 crystals, 83 quadrupole couplings of various elements lay typically 10% from the measured ones, and within 25% four times in five, though small ones can be far off."}, "notes": ["The gradients are for atoms at rest. Vzz is the tensor's principal value of largest size. A coupling is the size of eQVzz/h, for the isotope's tabulated quadrupole moment Q (Stone, IAEA, INDC(NDS)-0833, 2021). A site's number counts its element's sites in the structure's order. The gradients are calculated with harder PAW data than usual, which can change the gradients at elements other than Pa by about a tenth.", "Spin–orbit coupling is left out, which can move the gradients at and beside Pa. In our tests it moved some heavy elements' by next to nothing, and Bi's in Bi₂Se₃ by over half.", "The remaining notes are on the crystal's structure and ground state.", "Few compounds of Pa have been made, so a missing competing phase is likelier than usual.", "Where empty 5f levels set the gap, that in r²SCAN+rVV10 can be far narrower than a hybrid functional's, and we haven't tested it against measurement.", "With spin–orbit coupling a gap in r²SCAN+rVV10 is usually too narrow, so it needn't be nearer the real one than the gap without."], "caution": "Some of these results are doubtful; see the notes after them.", "values": {"sites": {"Li": {"Vzz_1e21_V_per_m2": 0.095, "asymmetry": 0.64, "isotope": "7Li", "quadrupole_coupling_size_MHz": 0.091, "highest_NQR_line_MHz": 0.049}, "Ag": {"Vzz_1e21_V_per_m2": -15.0, "asymmetry": 0.35}, "Pa": {"Vzz_1e21_V_per_m2": 10.2, "asymmetry": 0.7, "Vzz_axis": "at 86° to its shortest bond (to Cl)"}, "Cl1": {"Vzz_1e21_V_per_m2": -3.26, "asymmetry": 0.84, "isotope": "35Cl", "quadrupole_coupling_size_MHz": 6.44, "highest_NQR_line_MHz": 3.57}, "Cl2": {"Vzz_1e21_V_per_m2": 4.52, "asymmetry": 0.46, "isotope": "35Cl", "quadrupole_coupling_size_MHz": 8.92, "highest_NQR_line_MHz": 4.61}, "Cl3": {"Vzz_1e21_V_per_m2": 7.74, "asymmetry": 0.17, "isotope": "35Cl", "quadrupole_coupling_size_MHz": 15.3, "highest_NQR_line_MHz": 7.68}, "Cl4": {"Vzz_1e21_V_per_m2": 4.06, "asymmetry": 0.65, "isotope": "35Cl", "quadrupole_coupling_size_MHz": 8.02, "highest_NQR_line_MHz": 4.29}}}, "structure": {"cell": {"a": 6.274, "b": 6.514, "c": 8.34, "alpha": 72.02, "beta": 89.04, "gamma": 73.55}, "sites": [["Li", "2i", 0.436, 0.3628, 0.1606], ["Ag", "1a", 0, 0, 0], ["Pa", "1b", 0, 0, 0.5], ["Cl", "2i", 0.1061, 0.2303, 0.6617], ["Cl", "2i", 0.0897, 0.2622, 0.2186], ["Cl", "2i", 0.3875, 0.7478, 0.0582], ["Cl", "2i", 0.401, 0.7442, 0.5513]], "relaxed_in": "r²SCAN+rVV10", "starting_structure": "a calculated one from the Alexandria database"}, "ground_state": {"method": "r²SCAN+rVV10", "program": "dft", "energy_above_hull_meV_per_atom": 51, "magnetic_order": "none"}, "notes_on_the_results": {"notes": ["Where the asymmetry is near 1, Vzz's sign and axis say little.", "The remaining notes are on the crystal's structure and ground state.", "The crystal's relaxation moved far from the starting structure."]}, "run_times": {"this_property": ["r²SCAN+rVV10 single point with electric field gradients (12 atoms, 140 k-points, 800 eV cutoff): 89 s on 16 vCPUs (Intel Xeon)."]}}